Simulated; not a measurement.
{"material": "amorphous SiO₂/largely crystalline HfO₂ with an oxide layer of 50% Dy and 50% Nb", "family": "dipole layers between amorphous silica and largely crystalline hafnia", "design": {"dopant": "Dy", "codopant": "Nb", "share": 50}, "added_cations_1e14_per_cm2": {"Dy": 3.63, "Nb": 3.63}, "method": "Learned potentials made this structure. NEP89 quenched the two films, and PET-MAD relaxed them, and then, with every mass set to 25 u, melted the middle of the stack at 5000 K, held it at 3200 K for 4.5 ps, cooled it to 1400 K in 9 ps and then to 100 K, and relaxed it. r²SCAN in our DFT code at 500 eV (PAW, Γ point, dipole correction) then relaxed it for up to 12 steps, towards 0.12 eV/Å. Atoms tagged 0 stayed where the potentials put them, and those tagged 2 moved as one body. The undoped stacks' and crystalline oxides' values were calculated beforehand in our DFT code, with the same PAW files. A threshold shift is the vacuum step of a blank, which is the same stack with a layer of HfO₂, less this stack's. The learned potential is poor for open 4f shells, so it melted Y in place of Dy, and only the DFT relaxation tells the two apart. There Dy is trivalent, with its 4f electrons held in the core, so their levels are left out of the gap.", "check_against_measurements": "This method missed its check: for six elements, differences between mean shifts were 0.32 V off, where 0.25 was allowed and predicting no change gives 0.44. That supports a large change's direction, and not its size. The other quantities are unchecked. Measured with Dy alone, in other stacks: about −0.25 V from a 1 nm cap, of which an unknown share reached the interface (Van Elshocht et al., Journal of Vacuum Science and Technology B 27, 209, 2009). No measured shift was compared for Nb.", "limits": "There is no silicon channel, gate metal or fixed charge, and the layer was put at the interface by hand. The potentials have no explicit long-range electrostatics. PET-MAD's energies favour large dipoles more than r²SCAN's do, so it probably exaggerates differences between layers. The slab's free faces can set its gap. The melt's height is fixed by an assumed volume for each oxide, which the added thickness mostly repeats.", "note": "This is one small glass. Its step scatters from glass to glass by 0.6 to 1.2 V, depending on the layer, so only the mean of many is a prediction. A state's shares are as our DFT code divides it among the atoms, and another division would give other shares.", "caution": "Some of these results are doubtful; see the notes after them.", "zero_of_the_shifts": "The blank only adds HfO₂ to HfO₂, which should shift nothing, yet its vacuum step lies 0.26 ± 0.05 V from that of the stack with no layer, for an unknown cause. So the zero of these shifts is unsure by about that much, and those from the blank were mostly more negative than the measured ones.", "threshold_shift_of_all_cells_V": {"mean": -0.308, "standard_error": 0.074, "cells": 126, "mean_from_the_stack_with_no_layer": -0.041}, "r2SCAN": {"vacuum_step_hafnia_less_silica_eV": -1.072, "slab_gap_eV": 3.153, "highest_filled_state_shares": {"O": 0.95, "Si": 0.0, "Hf": 0.05, "Dy": 0.0, "Nb": 0.0}, "lowest_empty_state_shares": {"O": 0.33, "Si": 0.0, "Hf": 0.06, "Dy": 0.0, "Nb": 0.61}, "threshold_shift_V": 0.298, "largest_force_left_eV_per_angstrom": 0.097, "dopants": {"Dy": {"effective_coordination_number": 4.81, "oxygen_bond_angstrom": 2.232, "share_of_its_oxygens_on_Si": 0.65, "share_of_its_oxygens_on_Hf": 0.5}, "Nb": {"effective_coordination_number": 4.6, "oxygen_bond_angstrom": 1.898, "share_of_its_oxygens_on_Si": 0.28, "share_of_its_oxygens_on_Hf": 0.56}}, "Si_O_Si_bridges": 39, "oxygens_on_one_Si": 18, "O_O_bonds": 0}, "structure_from_the_learned_potentials": {"cell_angstrom": [10.5, 10.5, 29.0], "elements": "O O O O O O Si O O O O Si O Si O O O O O O Si Si O O O Si O O Si Si O O Si O O O Si Si O O O Si O Si O Si O O O O O Si Si Si O O Si Si O Si O Si O Si O O O Si O O O Si O O O Hf O O O Hf Hf Hf O O O Hf Hf O O O O O O O O O O O Hf O O Hf O Hf O Hf O O Hf Hf O O Hf O O Hf Hf Hf O O O O O Hf Hf Hf O O O O O O Hf O O O Hf Hf O O Hf Hf O O O Dy Nb Nb O O Dy O Nb O O Nb O O O O O O Dy O O O Dy O", "tags": "100011010110110101000100011010111101001101001011100110001101101100100010121122221211212212122221111112212112212121122112222121111212211211122212111111111111111111111111", "positions_angstrom": [[9.162, 1.771, 14.725], [0.661, 9.747, 7.978], [6.392, 0.08, 5.713], [7.056, 6.276, 7.603], [9.352, 1.575, 11.806], [6.613, 4.33, 9.45], [3.548, 4.322, 8.225], [0.054, 4.035, 12.45], [1.014, 5.761, 5.355], [1.932, 9.024, 10.28], [6.494, 1.896, 15.602], [2.032, 4.522, 5.654], [0.984, 5.775, 16.923], [7.538, 9.086, 9.5], [0.21, 8.219, 5.86], [8.8, 2.154, 9.286], [8.786, 9.761, 6.703], [3.683, 5.39, 9.439], [6.623, 9.384, 8.128], [3.448, 2.837, 8.872], [7.683, 5.137, 8.534], [5.83, 2.48, 14.19], [4.848, 4.446, 7.256], [6.923, 8.059, 5.778], [3.56, 4.6, 5.002], [9.867, 6.863, 9.179], [6.956, 6.254, 11.142], [0.083, 6.417, 7.767], [1.554, 10.177, 9.272], [8.781, 2.547, 7.728], [8.384, 10.315, 10.104], [2.482, 5.095, 11.743], [2.903, 1.424, 13.653], [4.481, 1.729, 13.781], [0.452, 0.403, 5.6], [7.624, 6.695, 20.362], [10.4, 6.648, 6.157], [6.131, 1.59, 6.281], [0.198, 6.87, 10.535], [0.387, 8.566, 12.912], [1.228, 3.154, 5.205], [3.882, 5.467, 11.036], [7.602, 1.926, 6.84], [0.953, 1.858, 6.166], [4.375, 7.029, 11.46], [5.069, 4.354, 5.649], [8.847, 5.612, 9.561], [8.739, 8.053, 9.063], [5.093, 4.481, 11.555], [2.431, 1.623, 6.776], [10.278, 2.245, 7.22], [1.649, 4.063, 12.718], [9.439, 1.039, 10.288], [3.51, 1.493, 7.968], [5.62, 2.829, 5.329], [5.017, 1.381, 7.434], [8.447, 8.579, 16.628], [6.631, 4.643, 11.038], [8.871, 6.285, 5.67], [6.019, 7.442, 11.752], [0.515, 0.757, 9.967], [7.275, 6.494, 6.012], [7.925, 4.124, 11.808], [2.583, 1.088, 16.641], [2.263, 4.556, 7.266], [8.531, 4.134, 7.596], [6.501, 8.646, 10.736], [10.399, 9.663, 6.533], [6.222, 5.468, 5.257], [3.064, 0.186, 8.777], [2.678, 10.491, 13.039], [7.186, 9.444, 6.592], [1.828, 1.857, 17.894], [3.982, 10.263, 23.985], [0.485, 9.156, 19.78], [8.985, 8.281, 19.931], [9.218, 2.616, 21.984], [7.478, 7.822, 23.94], [7.484, 10.265, 23.988], [5.729, 3.864, 23.568], [7.64, 5.642, 18.553], [7.481, 1.205, 22.463], [2.269, 7.767, 14.791], [9.014, 9.184, 18.03], [3.98, 2.57, 23.935], [8.709, 3.075, 16.328], [3.984, 6.45, 22.462], [9.231, 0.086, 22.174], [4.598, 9.673, 15.386], [3.979, 5.013, 23.993], [9.33, 4.31, 18.091], [2.224, 2.61, 21.983], [0.484, 5.01, 23.998], [9.226, 7.864, 21.982], [5.733, 0.087, 22.171], [5.092, 9.1, 17.882], [7.552, 1.496, 20.395], [2.29, 4.608, 18.974], [2.315, 8.231, 19.964], [7.271, 9.235, 19.984], [5.822, 6.579, 18.593], [5.734, 9.115, 23.56], [5.727, 2.613, 21.98], [3.966, 5.801, 18.312], [7.479, 5.014, 23.997], [9.069, 2.722, 19.747], [5.436, 3.973, 14.749], [0.474, 2.568, 23.938], [9.228, 3.864, 23.572], [5.858, 2.557, 19.872], [5.733, 5.334, 22.178], [3.902, 1.891, 20.253], [7.481, 6.453, 22.468], [8.323, 4.152, 14.543], [2.255, 2.584, 12.703], [2.235, 9.112, 23.56], [0.485, 6.447, 22.465], [5.273, 3.186, 16.85], [6.154, 1.715, 18.088], [2.24, 7.859, 21.976], [7.474, 2.571, 23.94], [3.988, 7.82, 23.933], [9.233, 5.337, 22.185], [2.088, 2.701, 19.823], [3.981, 1.201, 22.46], [3.551, 8.366, 16.36], [0.78, 6.576, 20.313], [7.426, 3.982, 19.777], [0.455, 1.439, 20.18], [0.49, 7.818, 23.932], [6.249, 7.369, 13.331], [2.233, 5.332, 22.175], [9.232, 9.116, 23.565], [9.14, 1.746, 17.932], [3.882, 9.34, 20.213], [0.482, 10.259, 23.991], [5.561, 8.285, 19.81], [5.817, 0.026, 16.709], [4.961, 4.007, 18.706], [2.229, 0.084, 22.172], [0.48, 1.2, 22.465], [2.23, 3.863, 23.568], [2.694, 7.48, 18.099], [5.734, 7.862, 21.976], [0.221, 3.304, 16.09], [2.465, 8.621, 12.206], [1.678, 4.363, 15.961], [0.383, 7.765, 14.522], [1.939, 4.769, 14.167], [3.881, 6.665, 20.259], [9.403, 5.85, 11.941], [0.252, 3.937, 20.111], [8.752, 2.723, 13.226], [9.964, 6.281, 14.035], [6.91, 2.196, 13.04], [0.409, 5.394, 18.882], [7.414, 9.625, 16.02], [7.815, 7.062, 16.622], [4.544, 6.582, 16.324], [9.837, 8.707, 15.748], [7.014, 4.365, 16.904], [9.423, 6.698, 18.669], [6.431, 6.019, 15.165], [2.109, 10.048, 16.881], [4.138, 1.426, 16.766], [3.408, 4.138, 16.672], [0.196, 0.159, 18.221], [2.192, 1.672, 15.148]]}, "structure_after_r2SCAN": {"cell_angstrom": [10.5, 10.5, 29.0], "elements": "O O O O O O Si O O O O Si O Si O O O O O O Si Si O O O Si O O Si Si O O Si O O O Si Si O O O Si O Si O Si O O O O O Si Si Si O O Si Si O Si O Si O Si O O O Si O O O Si O O O Hf O O O Hf Hf Hf O O O Hf Hf O O O O O O O O O O O Hf O O Hf O Hf O Hf O O Hf Hf O O Hf O O Hf Hf Hf O O O O O Hf Hf Hf O O O O O O Hf O O O Hf Hf O O Hf Hf O O O Dy Nb Nb O O Dy O Nb O O Nb O O O O O O Dy O O O Dy O", "tags": "100011010110110101000100011010111101001101001011100110001101101100100010121122221211212212122221111112212112212121122112222121111212211211122212111111111111111111111111", "positions_angstrom": [[8.985, 1.768, 14.709], [0.661, 9.747, 7.978], [6.392, 0.08, 5.713], [7.056, 6.276, 7.603], [9.328, 1.53, 11.8], [6.561, 4.385, 9.424], [3.548, 4.322, 8.225], [-0.016, 4.051, 12.366], [1.014, 5.761, 5.355], [1.919, 8.99, 10.244], [6.338, 1.998, 15.529], [2.032, 4.522, 5.654], [0.792, 5.859, 16.825], [7.548, 9.068, 9.478], [0.21, 8.219, 5.86], [8.801, 2.134, 9.279], [8.786, 9.761, 6.703], [3.664, 5.411, 9.408], [6.623, 9.384, 8.128], [3.448, 2.837, 8.872], [7.683, 5.137, 8.534], [5.702, 2.547, 14.092], [4.848, 4.446, 7.256], [6.923, 8.059, 5.778], [3.56, 4.6, 5.002], [9.871, 6.86, 9.187], [6.929, 6.207, 11.292], [0.083, 6.417, 7.767], [1.557, 10.169, 9.265], [8.781, 2.547, 7.728], [8.39, 10.288, 10.099], [2.429, 5.129, 11.684], [2.79, 1.458, 13.548], [4.364, 1.77, 13.709], [0.452, 0.403, 5.6], [7.4, 6.805, 20.246], [10.4, 6.648, 6.157], [6.131, 1.59, 6.281], [0.164, 6.858, 10.564], [0.262, 8.692, 12.854], [1.228, 3.154, 5.205], [3.846, 5.468, 11.003], [7.602, 1.926, 6.84], [0.953, 1.858, 6.166], [4.349, 7.013, 11.418], [5.069, 4.354, 5.649], [8.819, 5.63, 9.569], [8.75, 8.05, 9.024], [5.034, 4.453, 11.517], [2.431, 1.623, 6.776], [10.278, 2.245, 7.22], [1.573, 4.093, 12.631], [9.439, 1.016, 10.278], [3.51, 1.493, 7.968], [5.62, 2.829, 5.329], [5.017, 1.381, 7.434], [8.242, 8.702, 16.515], [6.581, 4.613, 11.024], [8.871, 6.285, 5.67], [5.968, 7.457, 11.742], [0.516, 0.744, 9.966], [7.275, 6.494, 6.012], [7.897, 4.028, 11.691], [2.398, 1.176, 16.53], [2.263, 4.556, 7.266], [8.531, 4.134, 7.596], [6.503, 8.583, 10.68], [10.399, 9.663, 6.533], [6.222, 5.468, 5.257], [3.064, 0.186, 8.777], [2.588, 10.524, 12.927], [7.186, 9.444, 6.592], [1.627, 1.964, 17.761], [3.759, 10.368, 23.872], [0.28, 9.264, 19.652], [8.782, 8.382, 19.82], [8.995, 2.722, 21.87], [7.255, 7.928, 23.826], [7.261, 10.371, 23.874], [5.506, 3.969, 23.454], [7.427, 5.736, 18.442], [7.258, 1.311, 22.349], [2.105, 7.855, 14.71], [8.766, 9.296, 17.938], [3.757, 2.675, 23.821], [8.522, 3.15, 16.223], [3.761, 6.556, 22.348], [9.008, 0.192, 22.06], [4.406, 9.781, 15.299], [3.756, 5.119, 23.88], [9.15, 4.407, 17.986], [2.001, 2.715, 21.869], [0.261, 5.115, 23.884], [9.003, 7.969, 21.868], [5.51, 0.192, 22.057], [4.903, 9.186, 17.778], [7.338, 1.608, 20.285], [2.081, 4.689, 18.856], [2.107, 8.338, 19.852], [7.064, 9.337, 19.901], [5.613, 6.668, 18.491], [5.511, 9.221, 23.446], [5.504, 2.719, 21.866], [3.761, 5.898, 18.214], [7.256, 5.12, 23.884], [8.864, 2.813, 19.643], [5.301, 4.05, 14.613], [0.251, 2.673, 23.824], [9.005, 3.97, 23.458], [5.646, 2.659, 19.76], [5.51, 5.44, 22.064], [3.678, 2.0, 20.135], [7.258, 6.559, 22.354], [8.239, 4.179, 14.411], [2.189, 2.623, 12.581], [2.012, 9.218, 23.447], [0.262, 6.553, 22.351], [5.085, 3.281, 16.741], [5.95, 1.808, 17.989], [2.017, 7.964, 21.862], [7.251, 2.677, 23.827], [3.765, 7.926, 23.82], [9.01, 5.443, 22.072], [1.868, 2.796, 19.705], [3.758, 1.306, 22.346], [3.374, 8.474, 16.281], [0.557, 6.682, 20.198], [7.223, 4.078, 19.647], [0.234, 1.537, 20.05], [0.267, 7.924, 23.818], [6.108, 7.506, 13.327], [2.01, 5.437, 22.061], [9.009, 9.222, 23.452], [8.943, 1.843, 17.832], [3.679, 9.43, 20.094], [0.259, 10.364, 23.877], [5.372, 8.373, 19.711], [5.632, 0.121, 16.619], [4.77, 4.112, 18.589], [2.006, 0.189, 22.058], [0.257, 1.305, 22.351], [2.007, 3.969, 23.454], [2.492, 7.574, 17.993], [5.511, 7.968, 21.862], [0.043, 3.374, 15.981], [2.359, 8.613, 12.203], [1.496, 4.439, 15.874], [0.216, 7.897, 14.459], [1.823, 4.806, 14.085], [3.663, 6.757, 20.153], [9.31, 5.824, 11.931], [0.048, 4.043, 20.013], [8.652, 2.69, 13.167], [9.855, 6.378, 13.991], [6.8, 2.206, 12.976], [0.191, 5.491, 18.767], [7.226, 9.752, 15.886], [7.605, 7.191, 16.51], [4.347, 6.674, 16.226], [9.663, 8.841, 15.688], [6.831, 4.475, 16.779], [9.208, 6.793, 18.554], [6.204, 6.139, 15.102], [1.919, 10.137, 16.789], [3.95, 1.52, 16.669], [3.235, 4.221, 16.556], [-0.016, 0.248, 18.085], [2.03, 1.711, 15.016]]}, "notes_on_the_results": {"known_limit": "Where our DFT code holds a lanthanide's 4f shell in the core, it uses pslibrary's PAW files with an added f projector. That projector was set by agreement with VASP, so a repeat in VASP isn't wholly independent. "}, "run_times": ["melt and quench of 2 cells with the learned potential PET-MAD, 64 runs (168 atoms): 1,987 to 5,715 s each on 4 vCPUs (AMD EPYC, Intel Xeon).", "r²SCAN relaxation in our DFT code, 127 runs (168 atoms): 121 to 622 s each on 16 vCPUs (AMD EPYC, Intel Xeon).", "HSE06 single point in our DFT code, 4 runs (168 atoms): 424 to 1,151 s each on 16 vCPUs (AMD EPYC, Intel Xeon)."]}